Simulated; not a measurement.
{"series": "Reductive elimination of H–OEt from MH2(OEt), in the gas", "what_changes": "the central atom, M", "about": "These values are gathered from the members' own records, and the series may have further members that aren't given here. A pair of members is compared in the methods that have both. The methods disagree on it if two put it in opposite orders, each by more than any stated margin, and it's otherwise too close to tell if one is within that margin. Signs are counted likewise. A percentage is null where the mean size is within the margin. Agreement between methods doesn't show that they're right.", "quantities": [{"quantity": "the reaction's enthalpy at 298 K, in kJ/mol", "methods_and_checks": ["Single points, in Gaussian bases, on PBE0-D3(BJ) structures, with shared vibrational and spin–orbit terms. CCSD(T) is in a triple-zeta basis, with MP2's correction to quadruple zeta. A member may never have been made. The check that follows covers only the members that are marked as within it. On 16 measured enthalpies of reductive elimination (of H2, CH4, SiH4 or a halogen, mostly from groups 13 and 14), ωB97M-V is off by a mean of 11 kJ/mol (3.7%), and passes the marks that were set beforehand."], "members": [{"member": "BH2(OEt)", "note": "The DFT code warned of BH in r²SCAN-D4 (unstable start), so that method's value is less sure.", "ωB97M-V": 500.0, "PBE0-D3(BJ)": 517.3, "r²SCAN-D4": 521.6, "ωB97M(2)": 505.7, "CCSD(T)": 482.1}, {"member": "AlH2(OEt)", "ωB97M-V": 248.3, "PBE0-D3(BJ)": 250.4, "r²SCAN-D4": 274.9, "ωB97M(2)": 250.5, "CCSD(T)": 251.1}, {"member": "GaH2(OEt)", "ωB97M-V": 121.7, "PBE0-D3(BJ)": 127.4, "r²SCAN-D4": 147.7, "ωB97M(2)": 132.9, "CCSD(T)": 125.1}, {"member": "InH2(OEt)", "ωB97M-V": 42.9, "PBE0-D3(BJ)": 38.7, "r²SCAN-D4": 55.3, "ωB97M(2)": 43.6, "CCSD(T)": 31.6}, {"member": "PH2(OEt)", "ωB97M-V": 230.8, "PBE0-D3(BJ)": 215.6, "r²SCAN-D4": 214.0, "ωB97M(2)": 224.9, "CCSD(T)": 214.0}, {"member": "AsH2(OEt)", "ωB97M-V": 133.7, "PBE0-D3(BJ)": 134.6, "r²SCAN-D4": 137.4, "ωB97M(2)": 142.8, "CCSD(T)": 131.0}, {"member": "SbH2(OEt)", "ωB97M-V": 95.5, "PBE0-D3(BJ)": 94.4, "r²SCAN-D4": 97.4, "ωB97M(2)": 102.3, "CCSD(T)": 93.5}, {"member": "BiH2(OEt)", "note": "BiH has a degenerate ground state, whose spin–orbit lowering (about 30 kJ/mol to first order) is treated only roughly, and may be missed in part or wholly. Every method shares that error.", "ωB97M-V": 0.9, "PBE0-D3(BJ)": 3.4, "r²SCAN-D4": 7.0, "ωB97M(2)": 6.8, "CCSD(T)": 1.9}], "agreement": {"margin": 4.0, "all methods": {"on_each_member's_sign": {"agree": 7, "disagree": 0, "too_close_to_tell": 1}, "on_each_pair's_order": {"agree": 27, "disagree": 1}}, "PBE0-D3(BJ) against ωB97M-V": {"on_each_member's_sign": {"agree": 7, "disagree": 0, "too_close_to_tell": 1}, "on_each_pair's_order": {"agree": 28, "disagree": 0}, "mean_difference": 1.0, "mean_absolute_difference_as_percent_of_the_mean_size": 3.6, "mean_absolute_difference_in_changes_between_members_as_percent_of_their_mean_size": 5.9}, "r²SCAN-D4 against ωB97M-V": {"on_each_member's_sign": {"agree": 7, "disagree": 0, "too_close_to_tell": 1}, "on_each_pair's_order": {"agree": 27, "disagree": 1}, "mean_difference": 10.2, "mean_absolute_difference_as_percent_of_the_mean_size": 8.4, "mean_absolute_difference_in_changes_between_members_as_percent_of_their_mean_size": 9.8}, "ωB97M(2) against ωB97M-V": {"on_each_member's_sign": {"agree": 7, "disagree": 0, "too_close_to_tell": 1}, "on_each_pair's_order": {"agree": 28, "disagree": 0}, "mean_difference": 4.46, "mean_absolute_difference_as_percent_of_the_mean_size": 3.5, "mean_absolute_difference_in_changes_between_members_as_percent_of_their_mean_size": 3.6}, "CCSD(T) against ωB97M-V": {"on_each_member's_sign": {"agree": 7, "disagree": 0, "too_close_to_tell": 1}, "on_each_pair's_order": {"agree": 28, "disagree": 0}, "mean_difference": -5.44, "mean_absolute_difference_as_percent_of_the_mean_size": 4.2, "mean_absolute_difference_in_changes_between_members_as_percent_of_their_mean_size": 5.8}}}, {"quantity": "the saddle point's enthalpy over the separate reactants at 298 K, in kJ/mol", "methods_and_checks": ["Single points, in Gaussian bases, on PBE0-D3(BJ) structures, with shared vibrational and spin–orbit terms. CCSD(T) is in a triple-zeta basis, with MP2's correction to quadruple zeta. A member may never have been made. The check that follows covers only the members that are marked as within it. A check on 9 measured activation energies (of β-hydride elimination from alkyls of B, Al and Ga, and of the decay of SiH4, Si2H6 and GeH4) missed its marks, as only 5 gave a saddle in PBE0. With ωB97M-V added for such saddles, 9 of the same cases give one, and ωB97M-V is off by a mean of 10 kJ/mol (6.3%), and most on Si2H6, whose saddle lies under its products. Its changes between like molecules are 83% off, and too few are clear for a verdict."], "members": [{"member": "BH2(OEt)", "note": "In enthalpy the saddle lies below the separate products, so parting those takes more than this barrier. The DFT code warned of BH in r²SCAN-D4 (unstable start), so that method's value is less sure.", "ωB97M-V": 453.6, "PBE0-D3(BJ)": 453.1, "r²SCAN-D4": 450.7, "ωB97M(2)": 462.2, "CCSD(T)": 455.0}, {"member": "AlH2(OEt)", "ωB97M-V": 296.0, "PBE0-D3(BJ)": 280.7, "r²SCAN-D4": 279.8, "ωB97M(2)": 300.1, "CCSD(T)": 296.3}, {"member": "GaH2(OEt)", "ωB97M-V": 234.9, "PBE0-D3(BJ)": 222.8, "r²SCAN-D4": 217.4, "ωB97M(2)": 239.4, "CCSD(T)": 233.6}, {"member": "InH2(OEt)", "ωB97M-V": 186.9, "PBE0-D3(BJ)": 169.9, "r²SCAN-D4": 162.4, "ωB97M(2)": 185.0, "CCSD(T)": 177.0}, {"member": "PH2(OEt)", "note": "The saddle is a singlet, and leads to products of that spin or to their complex. Reaching the triplet product needs a change of spin, and a saddle in that spin may lie lower.", "ωB97M-V": 266.1, "PBE0-D3(BJ)": 259.7, "r²SCAN-D4": 254.2, "ωB97M(2)": 266.8, "CCSD(T)": 265.3}, {"member": "AsH2(OEt)", "note": "The saddle is a singlet, and leads to products of that spin or to their complex. Reaching the triplet product needs a change of spin, and a saddle in that spin may lie lower.", "ωB97M-V": 211.7, "PBE0-D3(BJ)": 205.5, "r²SCAN-D4": 200.0, "ωB97M(2)": 212.5, "CCSD(T)": 208.5}, {"member": "SbH2(OEt)", "note": "The saddle is a singlet, and leads to products of that spin or to their complex. Reaching the triplet product needs a change of spin, and a saddle in that spin may lie lower.", "ωB97M-V": 197.6, "PBE0-D3(BJ)": 187.8, "r²SCAN-D4": 182.0, "ωB97M(2)": 195.3, "CCSD(T)": 190.6}, {"member": "BiH2(OEt)", "note": "The saddle is a singlet, and leads to products of that spin or to their complex. Reaching the triplet product needs a change of spin, and a saddle in that spin may lie lower. BiH has a degenerate ground state, whose spin–orbit lowering (about 30 kJ/mol to first order) is treated only roughly, and may be missed in part or wholly. Every method shares that error.", "ωB97M-V": 152.1, "PBE0-D3(BJ)": 142.7, "r²SCAN-D4": 138.5, "ωB97M(2)": 149.0, "CCSD(T)": 144.9}], "agreement": {"margin": 4.0, "all methods": {"on_each_member's_sign": {"agree": 8, "disagree": 0}, "on_each_pair's_order": {"agree": 28, "disagree": 0}}, "PBE0-D3(BJ) against ωB97M-V": {"on_each_member's_sign": {"agree": 8, "disagree": 0}, "on_each_pair's_order": {"agree": 28, "disagree": 0}, "mean_difference": -9.59, "mean_absolute_difference_as_percent_of_the_mean_size": 3.8, "mean_absolute_difference_in_changes_between_members_as_percent_of_their_mean_size": 6.2}, "r²SCAN-D4 against ωB97M-V": {"on_each_member's_sign": {"agree": 8, "disagree": 0}, "on_each_pair's_order": {"agree": 28, "disagree": 0}, "mean_difference": -14.2, "mean_absolute_difference_as_percent_of_the_mean_size": 5.7, "mean_absolute_difference_in_changes_between_members_as_percent_of_their_mean_size": 6.8}, "ωB97M(2) against ωB97M-V": {"on_each_member's_sign": {"agree": 8, "disagree": 0}, "on_each_pair's_order": {"agree": 28, "disagree": 0}, "mean_difference": 1.43, "mean_absolute_difference_as_percent_of_the_mean_size": 1.3, "mean_absolute_difference_in_changes_between_members_as_percent_of_their_mean_size": 4.6}, "CCSD(T) against ωB97M-V": {"on_each_member's_sign": {"agree": 8, "disagree": 0}, "on_each_pair's_order": {"agree": 28, "disagree": 0}, "mean_difference": -3.46, "mean_absolute_difference_as_percent_of_the_mean_size": 1.6, "mean_absolute_difference_in_changes_between_members_as_percent_of_their_mean_size": 4.8}}}]}